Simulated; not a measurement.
{"formula": "CeGdCu2O2Te2", "space_group": "P4mm", "property": "magnetic ground state among collinear orders", "method": {"name": "r²SCAN", "program": "dft", "known_error": "On compounds of Ce, Yb and the actinides in our tests, it told rightly whether a magnet has a net moment or is an antiferromagnet in 29 of 41, and gave moments to 30 of 43 that have no magnetic order."}, "notes": ["The moments are spins alone, and a site's is that within a sphere whose radius is about 0.4 of its atom's shortest bond.", "The values with spin–orbit coupling rest on a further run, with no atom moved and the spins started along c. All the others leave it out. A small change in Ce's spin doesn't show that the coupling matters little.", "r²SCAN leaves the 4f electron of trivalent Ce at the Fermi level, which can make an insulator a metal. A partly filled 4f shell has several states in r²SCAN, and a calculation can end in one that is up to 0.1 eV per atom above the lowest.", "Beside the open 4f shell of trivalent Ce, Eu or Yb, the gap in r²SCAN usually opens at the 4f levels, and was 4 to 8 times too narrow in our tests on five oxides.", "The moment on Ce is the spin alone, without the orbital moment, which opposes the spin and is usually larger."], "caution": "Some of these results are doubtful; see the notes after them.", "structure": {"cell": {"a": 4.078, "c": 9.375}, "sites": [["Ce", "1a", 0, 0, 0], ["Gd", "1b", 0.5, 0.5, 0.2427], ["Cu", "2c", 0.5, 0, 0.6217], ["O", "2c", 0.5, 0, 0.1279], ["Te", "1a", 0, 0, 0.4414], ["Te", "1b", 0.5, 0.5, 0.8006]], "relaxed_in": "r²SCAN", "starting_structure": "a calculated one from the Open Quantum Materials Database"}, "values": {"magnetic_order": "antiferromagnetic", "net_moment_μB_per_formula_unit": 0.0, "site_moments_μB": {"Ce": [0.92, -0.92], "Gd": [6.86, -6.86]}, "with_spin_orbit": {"sizes_of_spin_moments_μB": {"Ce": 0.91, "Gd": 6.83}}, "without_it_on_the_same_k_points": {"sizes_of_spin_moments_μB": {"Ce": 0.92, "Gd": 6.86}}}, "ground_state": {"method": "r²SCAN", "program": "dft", "energy_above_hull_meV_per_atom": 29}, "notes_on_the_results": {"notes": ["By their coarse meshes of k-points, the list's energies can be several meV off.", "Spins are opposed in half of the Ce–Gd pairs at 3.67 Å and in half of the Ce–Ce pairs at 4.08 Å. The spins form alternating (102) layers, 3.1 Å apart.", "This is the lowest state found from seven collinear starts. The list's distances and energies, per Ce or Gd atom, are from rougher runs with fewer k-points, on the structure relaxed from parallel spins. With the two compared states relaxed and with the full k-points, this state lies 48 meV per Ce or Gd atom below parallel spins. The list leaves out further states, from +0.6 up.", "In its magnetic order, a distortion shifts atoms by up to 0.02 Å, which is averaged out in the structure that is given. Before that averaging, Ce has 4 O (1 at 2.34, 2 at 2.37 and 1 at 2.38 Å)."]}}